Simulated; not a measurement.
{"formula": "Hf2NbC3", "space_group": "P-3m1", "property": "phonon spectrum", "method": {"name": "harmonic phonons by finite displacements in r²SCAN", "program": "The DFT code for the forces and phonopy 4.13 for the interpolation, with our own scripts for the force constants and sums", "known_error": "In our tests on crystals that r²SCAN makes metals without moments, the entropy at 298 K was typically 2% from the measured one and at worst 13% too low (13 crystals), the highest optical frequency at Γ, without any longitudinal shift, typically 4% and at worst 14% (14), and the zone's boundary wasn't tested."}, "notes": ["The force constants are from frozen waves at 8 distinct wavevectors, on a superlattice that is at least 12 Å across.", "The electrons are smeared by 0.15 eV, which weakens any anomaly that comes from the Fermi surface.", "The sums over the modes are given whether or not the crystal survives to each temperature, and leave out anharmonicity, thermal expansion and the electrons' part.", "The k-points can move a metal's low modes far: in our tests a denser mesh raised one by half in one metal, and made a large imaginary one real in another.", "An instability that the Fermi surface causes between the calculated wavevectors could be missed, as could a weak one to a uniform strain.", "The Debye temperature is that of a Debye spectrum with the same mean frequency, and can lie far from the usual one, which rests on the sound waves.", "The dispersion's lines are in the reciprocal axes of the conventional cell, and run from Γ up to the wave that doubles the primitive cell. A point with * is interpolated, which is least sure for the lowest branches, and can make a real mode imaginary.", "The values leave out spin–orbit coupling."], "structure": {"cell": {"a": 3.24, "c": 7.945}, "sites": [["Hf", "2d", "1/3", "2/3", 0.3312], ["Nb", "1a", 0, 0, 0], ["C", "1b", 0, 0, 0.5], ["C", "2d", "1/3", "2/3", 0.8394]], "relaxed_in": "r²SCAN", "starting_structure": "a calculated one from the Open Quantum Materials Database"}, "values": {"has_imaginary_modes": false, "highest_frequency_cm-1": 710, "optical_frequencies_at_gamma_cm-1": [117, 117, 124, 124, 204, 227, 489, 489, 522, 532, 532, 547, 547, 650, 651], "frequencies_at_zone_boundary_cm-1": {"A": [74, 74, 88, 88, 111, 140, 140, 141, 276, 491, 491, 502, 502, 534, 566, 570, 570, 710], "L": [131, 133, 153, 154, 181, 197, 200, 215, 277, 523, 539, 551, 553, 570, 575, 576, 607, 703], "M": [141, 143, 143, 144, 184, 186, 215, 225, 267, 530, 536, 551, 557, 562, 574, 584, 652, 670]}, "dispersion_cm-1": {"(ζ, 0, 0)": {"ζ = 0": [0, 0, 0, 117, 117, 124, 124, 204, 227, 489, 489, 522, 532, 532, 547, 547, 650, 651], "ζ = 1/8*": [52, 58, 86, 118, 124, 138, 141, 203, 234, 488, 500, 515, 527, 530, 549, 561, 647, 654], "ζ = 1/4": [97, 102, 127, 147, 155, 159, 168, 208, 241, 497, 519, 526, 531, 548, 555, 576, 631, 660], "ζ = 3/8*": [120, 134, 136, 158, 177, 180, 209, 220, 250, 517, 532, 538, 554, 562, 572, 589, 628, 667], "ζ = 1/2": [141, 143, 143, 144, 184, 186, 215, 225, 267, 530, 536, 551, 557, 562, 574, 584, 652, 670]}, "(ζ, ζ, 0)": {"ζ = 0": [0, 0, 0, 117, 117, 124, 124, 204, 227, 489, 489, 522, 532, 532, 547, 547, 650, 651], "ζ = 1/6*": [97, 115, 141, 148, 155, 167, 184, 214, 236, 505, 516, 538, 541, 559, 565, 581, 636, 642], "ζ = 1/4": [117, 152, 152, 168, 172, 182, 209, 218, 236, 532, 539, 552, 569, 571, 582, 607, 613, 658], "ζ = 1/3*": [139, 139, 159, 182, 182, 204, 210, 210, 210, 544, 563, 563, 567, 567, 574, 619, 641, 641], "ζ = 1/2": [141, 143, 143, 144, 184, 186, 215, 225, 267, 530, 536, 551, 557, 562, 574, 584, 652, 670]}, "(0, 0, ζ)": {"ζ = 0": [0, 0, 0, 117, 117, 124, 124, 204, 227, 489, 489, 522, 532, 532, 547, 547, 650, 651], "ζ = 1/8*": [23, 23, 36, 112, 112, 129, 129, 191, 240, 489, 489, 523, 525, 525, 553, 553, 624, 675], "ζ = 1/4*": [45, 45, 69, 104, 104, 135, 135, 171, 258, 489, 489, 514, 514, 525, 562, 562, 598, 694], "ζ = 3/8*": [63, 63, 95, 95, 96, 139, 139, 152, 272, 490, 490, 506, 506, 530, 568, 568, 576, 706], "ζ = 1/2": [74, 74, 88, 88, 111, 140, 140, 141, 276, 491, 491, 502, 502, 534, 566, 570, 570, 710]}}, "density_of_states": {"bin_width_cm-1": 40, "percent_of_modes": [0, 1, 6, 18, 12, 10, 3, 0, 0, 0, 0, 0, 7, 16, 15, 7, 5, 1]}, "mean_frequency_cm-1": 369, "mean_frequency_by_element_cm-1": {"Hf": 159, "Nb": 194, "C": 568}, "debye_temperature_of_the_mean_frequency_K": 708, "widest_gap_cm-1": 211, "branch_groups": [{"branches": 9, "range_cm-1": [0, 277], "kinetic_energy_percent": {"Hf": 66, "Nb": 33}}, {"branches": 9, "range_cm-1": [488, 710], "kinetic_energy_percent": {"C": 99}}], "zero_point_energy_meV_per_atom": 68.6, "vibrational_free_energy_meV_per_atom": {"50 K": 69, "100 K": 67, "200 K": 58, "298 K": 42, "600 K": -43, "1000 K": -211}, "vibrational_entropy_J_per_K_mol_atoms": {"50 K": 1.0, "100 K": 4.8, "200 K": 12.5, "298 K": 19.2, "600 K": 34.0, "1000 K": 46.1}, "isochoric_heat_capacity_J_per_K_mol_atoms": {"50 K": 2.9, "100 K": 8.1, "200 K": 14.6, "298 K": 18.7, "600 K": 23.0, "1000 K": 24.2}, "isochoric_specific_heat_at_298_K_J_per_g_K": 0.23, "mean_on_site_force_constant_N_per_m": {"Hf": 290, "Nb": 224, "C": 231}, "rms_displacement_along_one_axis_at_298_K_Å": {"Hf": 0.047, "Nb": 0.055, "C": 0.058}, "rms_displacement_along_one_axis_at_0_K_Å": {"Hf": 0.026, "Nb": 0.032, "C": 0.051}, "rms_displacement_by_axis_at_298_K_Å": {"Hf": {"c": 0.049, "perpendicular to c": 0.047}, "Nb": {"c": 0.049, "perpendicular to c": 0.057}, "C": {"c": 0.058, "perpendicular to c": 0.058}}}, "ground_state": {"method": "r²SCAN", "program": "dft", "energy_above_hull_meV_per_atom": 0, "magnetic_order": "none"}, "notes_on_the_results": {"notes": ["The zone's boundary is listed only where a wave doubles the cell. The softest mode there has 97% of its kinetic energy on Hf, and moves the atoms mostly perpendicular to c. Hf moves furthest."]}, "run_times": {"this_property": ["r²SCAN single point (6 atoms, 2,048 k-points): 27 s on 4 vCPUs (Intel Xeon).", "r²SCAN single point, 47 runs: from 34 s (6 atoms, 2,048 k-points) to 5.1 min (24 atoms, 512 k-points) on 16 vCPUs (Intel Xeon), summing to 1.8 h.", "phonopy, phonon spectrum and thermal properties from given force constants (6 atoms): 2 s on 4 vCPUs (AMD EPYC).", "phonopy, phonon density of states from given force constants (6 atoms): 2 s on 4 vCPUs (AMD EPYC).", "phonopy, phonon dispersion from given force constants (6 atoms): 2 s on 4 vCPUs (AMD EPYC).", "Together these used 29 vCPU-hours."]}}